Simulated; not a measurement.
{"formula": "Cu2CdGeSe2S2", "space_group": "C2", "property": "core-level binding energy in X-ray photoemission", "of": {"line": "Se 3d5/2"}, "method": {"name": "HSE06 without the valence electrons' spin–orbit coupling, with a core electron taken out of one atom in a supercell of 48 atoms, and the valence electrons relaxed (ΔSCF)", "program": "dft", "known_error": "In our tests without moments, this calculation in HSE06 put 15 measured lines of elements past Ti too low by 0.4 to 2.8 eV, so only differences between one element's crystals should be set against measurements."}, "notes": ["The hole leaves the supercell charged. The DFT code adds 0.21 eV for its periodic images, with the electrons' permittivity of 9.3 to 10.4 that it gives in r²SCAN.", "Counted from the valence band's top, an energy tells as much of that top as of the atom's charge, and a spectrum that is counted from the Fermi level would lie higher.", "The energies are the calculation's own, with no measured line to set their scale. In the supercell, the DFT code's search for a lower state of the electrons was off. Satellites, vibrations and surfaces are left out.", "The remaining notes are on the crystal's structure and ground state.", "r²SCAN puts Cu's and Ag's filled d levels too high, so such a compound's gap is typically 0.6 to 1.1 eV too narrow, and can close."], "structure": {"cell": {"a": 12.092, "b": 5.626, "c": 5.64, "beta": 117.02}, "sites": [["Cu", "4c", 0.2505, 0, 0.2798], ["Cd", "2a", 0, 0.4955, 0], ["Ge", "2b", 0, 0.015, 0.5], ["Se", "4c", 0.1381, 0.7775, 0.8663], ["S", "4c", 0.1313, 0.2344, 0.4021]], "relaxed_in": "r²SCAN", "starting_structure": "a calculated one from the Open Quantum Materials Database"}, "values": {"binding_energy_from_the_valence_band_top_eV": 53.25, "counted_from": "the valence band's top"}, "ground_state": {"method": "r²SCAN", "program": "dft", "energy_above_hull_meV_per_atom": 12, "magnetic_order": "none"}, "notes_on_the_results": {"notes": ["The same calculation in plain r²SCAN gives 54.77 eV. Part of that difference is the core's own, and alike in all of the element's crystals."]}, "run_times": {"this_property": ["HSE06 single point (8 atoms, 48 k-points): 17 s on 16 vCPUs (AMD EPYC).", "r²SCAN DFPT permittivity and Born charges with their ground state (8 atoms, 200 k-points, further k-points of its own for the field's response): 77 s on 16 vCPUs (AMD EPYC).", "pydefect, image-charge correction: 2 s on 4 vCPUs (AMD EPYC).", "HSE06 ΔSCF core-level binding energy from a ground state and a spin-polarised core-hole run (48 atoms, 8 k-points): 62 min on 32 vCPUs (AMD EPYC).", "r²SCAN single point (8 atoms, 48 k-points): 15 s on 4 vCPUs (AMD EPYC).", "r²SCAN ΔSCF core-level binding energy from a ground state and a spin-polarised core-hole run (48 atoms, 8 k-points): 2.4 min on 16 vCPUs (AMD EPYC).", "Together these used 34 vCPU-hours."]}}